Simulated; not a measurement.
{"formula": "CoSnF6", "space_group": "R-3", "property": "lattice thermal conductivity", "of": {"temperature_K": 600}, "method": {"name": "the phonons' Boltzmann equation with three-phonon, four-phonon and isotope scattering but none by spins, and wave-like tunnelling between branches, on forces from r²SCAN+U", "program": "The DFT code, phono3py 4.13 and FourPhonon 1.3, with our own scripts for the force constants", "known_error": "In our test of r²SCAN near 300 K on 7 crystals with such strongly damped phonons, it was typically a factor of 1.4 from the measured value, and mostly too low. None of those was a metal or a magnet, or held hydrogen."}, "notes": ["Those differ slightly, which adds to the error of any difference between the runs, and can by itself fail a check.", "The crystal is taken as perfectly ordered, and any mixing of its elements on one kind of site, as in a solid solution, would usually lower the conductivity, and greatly if their masses differ widely.", "The conductivity is a mean over directions, for the perfect lattice as it is at 0 K, whether or not that survives to this temperature.", "The force constants were fitted to the forces in 84 randomly displaced supercells, with Born charges found by perturbation theory with PBEsol+U, on the crystal as relaxed in that, with a U of 3.32 eV on Co.", "The forces are those of the antiferromagnetic state that was calculated, at 0 K. Heat that the spins carry is left out, and so is their scattering of phonons. That scattering would lower the lattice's part, above all where the spins are disordered. In our test at 300 K, MnF₂, MnO and MnTe, and NiO and Fe₂O₃ with a U, came out at 0.7 to 1.4 times their measured conductivities, but Cr₂O₃ at 3.4 times.", "The strongest bonds set the cubic forces' share, which says little of a loosely held atom.", "The carriers' medians are weighted by the heat that each mode carries, and that of the free path needn't be the product of the other two. These medians follow whichever modes still carry the heat, so more scattering can raise them.", "Branches are counted from the lowest at each wavevector.", "The phonons' mesh has 1,089 wavevectors, and a listed mode's share of the heat is that of all its equivalent wavevectors together. The modes nearest Γ also stand for the longer waves that the mesh misses, so their shares, and those of the lowest frequencies, depend on the mesh. The four-phonon rates are sampled at random, so the lifetime and share of a mode that is scattered mostly that way can be far off.", "Tunnelling between branches is in the conductivity, and is left out of the shares of the heat and of the medians.", "The grains' walls are taken to scatter every phonon. The values by axis within one grain have the bulk crystal's tunnelling.", "The heat capacity and the diffusivity too are the vibrations' alone.", "Wavevectors q are in the reciprocal axes of the conventional cell.", "The values leave out spin–orbit coupling.", "The remaining notes are on the crystal's structure and ground state.", "In our tests on five chlorides and bromides, the gap in r²SCAN with a U was up to 1.5 eV too narrow. We have tested no fluoride, whose gap may be several eV too narrow.", "r²SCAN+U can choose the wrong magnetic order, or give one to a crystal that really has none."], "caution": "Some of these results are doubtful; see the notes after them.", "structure": {"cell": {"a": 5.183, "c": 13.849}, "sites": [["Co", "3a", 0, 0, 0], ["Sn", "3b", 0, 0, 0.5], ["F", "18f", 0.0066, 0.3738, 0.2489]], "relaxed_in": "r²SCAN+U (U = 2.3 eV on Co)", "starting_structure": "a calculated one from the Materials Project"}, "values": {"conductivity_W_per_m_K": 2.7, "conductivity_by_axis_W_per_m_K": {"a": 2.4, "b": 2.4, "c": 3.2}, "isotopically_pure_conductivity_W_per_m_K": 2.7, "conductivity_in_100_nm_grains_W_per_m_K": 2.4, "conductivity_by_axis_within_one_100_nm_grain_W_per_m_K": {"a": 2.2, "b": 2.2, "c": 2.8}, "frequency_below_which_heat_is_carried_in_100_nm_grains_cm-1": {"50%": 63, "90%": 178}, "percent_of_heat_by_the_lowest_three_branches_in_100_nm_grains": 83, "lattice_thermal_diffusivity_mm2_per_s": 0.92, "isochoric_heat_capacity_MJ_per_m3_K": 2.93, "heat_carriers": {"median_free_path_nm": 7.2, "median_speed_km_per_s": 2.8, "median_lifetime_ps": 2.6, "percent_of_heat_capacity_that_carries_half_the_heat": 2.1}, "frequency_below_which_heat_is_carried_cm-1": {"50%": 59, "90%": 162}, "percent_of_heat_by_frequency_cm-1": {"0 to 50": 41, "50 to 100": 43, "100 to 150": 5, "150 to 200": 4, "200 to 250": 2, "250 to 300": 1, "over 300": 4}, "percent_of_heat_by_branch": {"1": 37, "2": 31, "3": 18, "4": 1, "5": 0, "6": 2, "7 to 24": 11}, "modes_that_carry_the_most_heat": [{"branch": 1, "at": "q = (1/11, 0, 0)", "equivalent_wavevectors": 6, "frequency_cm-1": 16, "speed_km_per_s": 3.6, "lifetime_ps": 25, "percent_of_heat": 5.0}, {"branch": 2, "at": "q = (1/11, 0, 0)", "equivalent_wavevectors": 6, "frequency_cm-1": 17, "speed_km_per_s": 3.6, "lifetime_ps": 18, "percent_of_heat": 3.9}, {"branch": 3, "at": "q = (1/11, 0, 0)", "equivalent_wavevectors": 6, "frequency_cm-1": 26, "speed_km_per_s": 4.6, "lifetime_ps": 7.6, "percent_of_heat": 2.5}, {"branch": 2, "at": "q = (0, 1/11, 1/3)", "equivalent_wavevectors": 6, "frequency_cm-1": 23, "speed_km_per_s": 3.2, "lifetime_ps": 15, "percent_of_heat": 2.5}, {"branch": 1, "at": "q = (0, 1/11, 1/3)", "equivalent_wavevectors": 6, "frequency_cm-1": 21, "speed_km_per_s": 2.5, "lifetime_ps": 16, "percent_of_heat": 1.6}, {"branch": 1, "at": "q = (1/11, 0, 1/3)", "equivalent_wavevectors": 6, "frequency_cm-1": 18, "speed_km_per_s": 1.8, "lifetime_ps": 25, "percent_of_heat": 1.3}, {"branch": 2, "at": "q = (1/11, 1/11, 1/3)", "equivalent_wavevectors": 6, "frequency_cm-1": 33, "speed_km_per_s": 3.5, "lifetime_ps": 7.1, "percent_of_heat": 1.1}, {"branch": 3, "at": "q = (0, 0, 1/3)", "equivalent_wavevectors": 2, "frequency_cm-1": 33, "speed_km_per_s": 4.0, "lifetime_ps": 9.0, "percent_of_heat": 1.1}], "heat_capacity_weighted_anharmonic_linewidth_percent_of_frequency": 7.3, "cubic_forces_at_classical_thermal_displacements_percent_of_harmonic": 27, "four_phonon_percent_of_heat_carrying_phonons_scattering": 25, "tunnelling_percent_of_conductivity": 19}, "ground_state": {"method": "r²SCAN+U", "program": "dft", "energy_above_hull_meV_per_atom": 0, "magnetic_order": "antiferromagnetic"}, "notes_on_the_results": {"notes": ["The conductivity would be 29% higher without four-phonon scattering, and 1% lower in the relaxation-time approximation.", "Our own correction for the longest sound waves, which phono3py's mesh samples poorly, gives 7% of the conductivity.", "Tunnelling isn't calculated again for the mean values without four-phonon scattering, with one isotope of each element and in grains, but is held at 0.52 W/(m K).", "By the fitted force constants, the lowest optical mode at Γ is 122 cm⁻¹, with 100% of its kinetic energy on F; and the lowest mode of the waves that double the cell, at q = (0, 1/2, 1), is 54 cm⁻¹, with 45% of its kinetic energy on Sn, 31% on F and 24% on Co.", "At 600 K its phonons are strongly damped. Heat then also shifts their frequencies, which is left out, and can change the value by a third or more.", "A separate calculation of its harmonic spectrum, by frozen waves, found no imaginary mode at its own wavevectors."]}, "run_times": {"this_property": ["Drawing of randomly displaced supercells: 2 s on 4 vCPUs (AMD EPYC).", "r²SCAN+U single point, 87 runs (spin-polarised): from 17 s (48 atoms, 6 k-points) to 4.6 min (80 atoms, 6 k-points) on 16 vCPUs (AMD EPYC), summing to 83 min.", "r²SCAN+U single point (64 atoms, 6 k-points, spin-polarised): 4.7 min on 16 vCPUs (AMD EPYC).", "PBEsol+U single point, 4 runs (16 atoms, spin-polarised): from 7 s (32 k-points, light settings) to 9 s (49 k-points) on 4 vCPUs (AMD EPYC), summing to 33 s.", "PBEsol+U single point (16 atoms, 196 k-points, spin-polarised): 9 s on 16 vCPUs (AMD EPYC).", "PBEsol+U search for the lowest filling of the orbitals, 2 runs (16 atoms, 16 k-points, spin-polarised, light settings): 4 to 27 s each on 4 vCPUs (AMD EPYC).", "PBEsol+U relaxation (16 atoms, 49 k-points, spin-polarised, 7 steps): 12 s on 16 vCPUs (AMD EPYC).", "PBEsol+U single point with band energies, 2 runs (16 atoms, 196 k-points, spin-polarised): 9 s (bands at 47 k-points) and 9 s (bands at 10 k-points) on 16 vCPUs (AMD EPYC).", "PBEsol+U DFPT permittivity and Born charges with their ground state (16 atoms, 75 k-points, 144-point k-mesh for the field's response in a reduced basis, spin-polarised): 2.1 min on 16 vCPUs (AMD EPYC).", "phono3py and FourPhonon, phonon Boltzmann transport with three-phonon scattering and randomly sampled four-phonon processes, after a fit of force constants to given forces (8 atoms, 1,089 three-phonon q-points): 3.1 min on 16 vCPUs (AMD EPYC).", "Together these used 25 vCPU-hours."]}}